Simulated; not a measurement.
{"series": "S on O in β-Ga₂O₃", "what_changes": "the dopant's concentration, and with it the shape of its ordered array", "about": "These values are gathered from the members' own records, and the series may have further members that aren't given here. A pair of members is compared in the methods that have both. The methods disagree on it if two put it in opposite orders, each by more than any stated margin, and it's otherwise too close to tell if one is within that margin. Signs are counted likewise. A percentage is null where the mean size is within the margin. Agreement between methods doesn't show that they're right.", "quantities": [{"quantity": "free electrons for each dopant, with holes negative", "methods_and_checks": ["Plane-wave PAW calculations in VASP 6.6.1 (our patched build) of ordered supercells with the undoped lattice, on r²SCAN's structures (with rVV10 in a layered host), with no spin–orbit coupling. Our own script unfolds their bands onto the host's."], "members": [{"member": "1.11% of the O sites (6.3×10²⁰ cm⁻³)", "note": "It takes the site O 4i, beside 3 Ga (1 of them tetrahedral). In r²SCAN, TASK and LAK other states lie between the host's edges, so the cell's own gap is narrower.", "r²SCAN": 0.0, "TASK": 0.0, "LAK": 0.0}, {"member": "2.78% of the O sites (1.6×10²¹ cm⁻³)", "note": "It takes the site O 4i, beside 3 Ga (1 of them tetrahedral). In HSE06, r²SCAN, TASK and LAK a band edge isn't well defined.", "HSE06": 0.0, "r²SCAN": 0.0, "TASK": 0.0, "LAK": 0.0}, {"member": "5.56% of the O sites (3.2×10²¹ cm⁻³)", "note": "It takes the site O 4i, beside 3 Ga (1 of them tetrahedral). In HSE06, r²SCAN, TASK and LAK a band edge isn't well defined.", "HSE06": 0.0, "r²SCAN": 0.0, "TASK": 0.0, "LAK": 0.0}], "agreement": {"margin": 0.15, "all methods": {"on_each_member's_sign": {"agree": 0, "disagree": 0, "too_close_to_tell": 3}, "on_each_pair's_order": {"agree": 0, "disagree": 0, "too_close_to_tell": 3}}, "TASK against r²SCAN": {"on_each_member's_sign": {"agree": 0, "disagree": 0, "too_close_to_tell": 3}, "on_each_pair's_order": {"agree": 0, "disagree": 0, "too_close_to_tell": 3}, "mean_difference": 0.0, "mean_absolute_difference_as_percent_of_the_mean_size": null, "mean_absolute_difference_in_changes_between_members_as_percent_of_their_mean_size": null}, "LAK against r²SCAN": {"on_each_member's_sign": {"agree": 0, "disagree": 0, "too_close_to_tell": 3}, "on_each_pair's_order": {"agree": 0, "disagree": 0, "too_close_to_tell": 3}, "mean_difference": 0.0, "mean_absolute_difference_as_percent_of_the_mean_size": null, "mean_absolute_difference_in_changes_between_members_as_percent_of_their_mean_size": null}, "HSE06 against r²SCAN": {"on_each_member's_sign": {"agree": 0, "disagree": 0, "too_close_to_tell": 2}, "on_each_pair's_order": {"agree": 0, "disagree": 0, "too_close_to_tell": 1}, "mean_difference": 0.0, "mean_absolute_difference_as_percent_of_the_mean_size": null, "mean_absolute_difference_in_changes_between_members_as_percent_of_their_mean_size": null}}}, {"quantity": "the gap between the cell's own filled and empty bands, at the undoped lattice, in eV", "methods_and_checks": ["Plane-wave PAW calculations in VASP 6.6.1 (our patched build) of ordered supercells with the undoped lattice, on r²SCAN's structures (with rVV10 in a layered host), with no spin–orbit coupling. Our own script unfolds their bands onto the host's. It's over the k-points that were run, and counts the dopant's own bands. It's negative where they overlap, and isn't given where the carriers are clearly free or a band is partly filled. "], "members": [{"member": "1.11% of the O sites (6.3×10²⁰ cm⁻³)", "note": "It takes the site O 4i, beside 3 Ga (1 of them tetrahedral). In r²SCAN, TASK and LAK other states lie between the host's edges, so the cell's own gap is narrower.", "r²SCAN": 2.601, "TASK": 3.634, "LAK": 2.92}, {"member": "2.78% of the O sites (1.6×10²¹ cm⁻³)", "note": "It takes the site O 4i, beside 3 Ga (1 of them tetrahedral). In HSE06, r²SCAN, TASK and LAK a band edge isn't well defined.", "HSE06": 3.595, "r²SCAN": 2.636, "TASK": 3.67, "LAK": 2.963}, {"member": "5.56% of the O sites (3.2×10²¹ cm⁻³)", "note": "It takes the site O 4i, beside 3 Ga (1 of them tetrahedral). In HSE06, r²SCAN, TASK and LAK a band edge isn't well defined.", "HSE06": 3.418, "r²SCAN": 2.492, "TASK": 3.503, "LAK": 2.842}], "agreement": {"margin": 0.01, "all methods": {"on_each_member's_sign": {"agree": 3, "disagree": 0}, "on_each_pair's_order": {"agree": 3, "disagree": 0}}, "TASK against r²SCAN": {"on_each_member's_sign": {"agree": 3, "disagree": 0}, "on_each_pair's_order": {"agree": 3, "disagree": 0}, "mean_difference": 1.03, "mean_absolute_difference_as_percent_of_the_mean_size": 39.8, "mean_absolute_difference_in_changes_between_members_as_percent_of_their_mean_size": 16.0}, "LAK against r²SCAN": {"on_each_member's_sign": {"agree": 3, "disagree": 0}, "on_each_pair's_order": {"agree": 3, "disagree": 0}, "mean_difference": 0.332, "mean_absolute_difference_as_percent_of_the_mean_size": 12.9, "mean_absolute_difference_in_changes_between_members_as_percent_of_their_mean_size": 21.5}, "HSE06 against r²SCAN": {"on_each_member's_sign": {"agree": 2, "disagree": 0}, "on_each_pair's_order": {"agree": 1, "disagree": 0}, "mean_difference": 0.943, "mean_absolute_difference_as_percent_of_the_mean_size": 36.8, "mean_absolute_difference_in_changes_between_members_as_percent_of_their_mean_size": 22.9}}}, {"quantity": "the lattice's mean linear strain over the dopants' density, in Å³", "methods_and_checks": ["r²SCAN in VASP 6.6.1 (our patched build): the stress of an ordered supercell, relaxed at the undoped lattice, over the host's stiffness. Against measured lattices, for 17 dopants in Si, Ge, diamond, GaAs, GaSb and two oxides, the median error in the strain over the dopants' density was 0.25 Å³, or 9%, with every sign right, which passed our check. In those oxides, Nb's in SrTiO₃ was 1% too large, and Sn's in In₂O₃ 37% too small. It has no layered host."], "members": [{"member": "1.11% of the O sites (6.3×10²⁰ cm⁻³)", "note": "It takes the site O 4i, beside 3 Ga (1 of them tetrahedral). In r²SCAN, TASK and LAK other states lie between the host's edges, so the cell's own gap is narrower.", "r²SCAN": 3.72}, {"member": "2.78% of the O sites (1.6×10²¹ cm⁻³)", "note": "It takes the site O 4i, beside 3 Ga (1 of them tetrahedral). In HSE06, r²SCAN, TASK and LAK a band edge isn't well defined.", "r²SCAN": 3.68}, {"member": "5.56% of the O sites (3.2×10²¹ cm⁻³)", "note": "It takes the site O 4i, beside 3 Ga (1 of them tetrahedral). In HSE06, r²SCAN, TASK and LAK a band edge isn't well defined.", "r²SCAN": 3.79}]}]}